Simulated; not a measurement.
{"formula": "BaPuF6", "space_group": "Fm-3m", "property": "effective masses", "method": {"name": "r²SCAN without spin–orbit coupling or phonons, as the bare bands' conductivity masses, averaged over each edge's carriers at 300 K", "program": "The DFT code and BoltzTraP2 26.3.1"}, "notes": ["The distance to the next band is the least at one k-point, among the states within 0.1 eV of the edge.", "A density-of-states mass is that of one band with both spins which would hold as many carriers.", "The moments are held in their order, which a real crystal may have lost at 300 K. Another order, even of nearly the same energy, can halve or double a heavy mass.", "Values are capped at 50 mₑ. A heavier mass is only rough, and the interpolation's noise can make it far too light.", "In reality an actinide's 5f bands are much changed by spin–orbit coupling and by correlation, which are left out, so the figures for any edge that is made of them are only a rough guide.", "The remaining notes are on the crystal's structure and ground state.", "A partly filled 5f shell has several states in r²SCAN, and a calculation can end in one that is up to 0.1 eV per atom above the lowest, with another gap and another ranking of the magnetic orders.", "r²SCAN puts the filled 5f levels of plutonium too high and the empty ones too low, so the real gap may be much wider than r²SCAN's, as it was by 1.5 to 2 eV in our tests of three dioxides.", "With spin–orbit coupling a gap in r²SCAN is usually too narrow, so it needn't be nearer the real one than the gap without.", "r²SCAN can choose the wrong magnetic order, or give one to a crystal that really has none."], "caution": "Some of these results are doubtful; see the notes after them.", "structure": {"cell": {"a": 9.487}, "sites": [["Ba", "4a", 0, 0, 0], ["Pu", "4b", 0.5, 0.5, 0.5], ["F", "24e", 0.2734, 0, 0]], "relaxed_in": "r²SCAN", "starting_structure": "a calculated one from the Alexandria database"}, "values": {"electron_mass_mₑ": 12, "electron_density_of_states_mass_mₑ": 27, "effective_density_of_conduction_states_at_300_K_per_cm3": 3.5e+21, "conduction_bottom_at": "L", "distance_to_the_next_conduction_band_of_its_spin_eV": 0.0, "distance_to_the_conduction_bottom_of_the_other_spin_eV": 1.67, "hole_mass_mₑ": "over 50", "hole_density_of_states_mass_mₑ": 32, "effective_density_of_valence_states_at_300_K_per_cm3": 4.5e+21, "valence_top_at": "X", "distance_to_the_next_valence_band_of_its_spin_eV": 0.55, "distance_to_the_valence_top_of_the_other_spin_eV": "over 3"}, "ground_state": {"method": "r²SCAN", "program": "dft", "energy_above_hull_meV_per_atom": 111, "magnetic_order": "ferromagnetic", "kind_of_order_is_decided_in_this_method": false}, "notes_on_the_results": {"notes": ["Two bands of one spin meet at the conduction bottom, to within 5 meV.", "The valence band comes within 0.02 eV of its top at L too.", "Holes, whose edge lies at X: 27000 mₑ in all directions. Their band comes within 0.02 eV of that edge at L, where the gap counts as direct. Their density-of-states mass, that of one band with both spins which would hold as many carriers as all their valleys do, is 31.8 mₑ. At the edge's own wavevector, the next band of its spin lies 0.57 eV lower. Among the states within 0.1 eV of the edge, that vertical distance falls to about 0.55 eV. The other spin's edge lies about 3.36 eV lower.", "The gap of these bands, 1.26 eV, is well under HSE06's, 4.10, so their edges may be other states than the real ones, or have other shapes.", "A check of the slopes at some points suggests that the interpolation makes the electrons about 7% too light.", "The remaining notes are on the crystal's structure and ground state.", "The crystal lies 111 meV per atom above another structure of this formula, one from our own calculations in space group Cmme.", "The ground state's moments on plutonium are the spins alone, without the orbital moments that spin–orbit coupling brings. The real moments on plutonium, and their order, may be quite different, or they may vanish.", "The magnetic order is undecided, since the lowest states are too close to rank with confidence."], "on_the_method": {"known_error": "We have no test on magnets or on bands as narrow as its electrons' and holes', whose masses depend strongly on the functional, and whose real carriers often hop as small polarons."}}, "run_times": {"this_property": ["r²SCAN single point with band energies, 2 runs (8 atoms, 6×6×6 k-mesh, spin-polarised): 25 s (bands at 2 k-points) and 33 s (bands at 16 k-points) on 4 vCPUs (Intel Xeon).", "r²SCAN single point with band energies, 3 runs (8 atoms, 6×6×6 k-mesh, spin-polarised): from 13 s (bands at 92 k-points) to 30 s (bands at 320 k-points) on 16 vCPUs (Intel Xeon), summing to 67 s.", "BoltzTraP2, band interpolation and Boltzmann transport (8 atoms, 4 bands, 72 irreducible k-points): 3 s on 4 vCPUs (AMD EPYC).", "Together these used 22 vCPU-minutes."]}}